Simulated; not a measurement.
{"formula": "ThO2", "space_group": "Fm-3m", "property": "relaxed structure and ground state", "method": {"name": "r²SCAN+rVV10", "program": "dft", "spin_orbit_shift_from": {"band gap": "r²SCAN+rVV10+SOC", "formation energy": "r²SCAN+rVV10+SOC"}, "in_general": "The crystal is relaxed with density functional theory in a plane-wave PAW code, using r²SCAN+rVV10, with spin. That is r²SCAN, a meta-GGA functional, with the nonlocal rVV10 term for dispersion forces. DFT starts from a learned potential's guess (PET-MAD or PET-OMat) where that lies near the starting structure, and from the starting structure too where the guess goes far. A few collinear magnetic orders are tried wherever a moment survives, and the relaxation keeps the starting symmetry unless such an order lowers it. All this is at 0 K, for perfectly ordered crystals, without zero-point energy, spin–orbit coupling or a Hubbard U."}, "notes": ["Thorium has no stable isotope, so this crystal is radioactive."], "values": {"volume_Å3_per_atom": 14.54, "density_g_per_cm3": 10.05, "formation_energy_eV_per_atom": -4.249, "cohesive_energy_eV_per_atom": 8.27, "band_gap_eV": 4.88, "least_direct_gap_eV": 4.96, "formation_energy_with_spin_orbit_eV_per_atom": -4.247, "band_gap_with_spin_orbit_eV": 4.87, "magnetic_order": "none"}, "structure": {"cell": {"a": 5.587}, "sites": [["Th", "4a", 0, 0, 0], ["O", "8c", 0.25, 0.25, 0.25]], "relaxed_in": "r²SCAN+rVV10", "starting_structure": "a measured one from the Crystallography Open Database", "before_relaxation": {"space_group": "Fm-3m", "cell": {"a": 5.592}, "sites": [["Th", "4a", 0, 0, 0], ["O", "8c", 0.25, 0.25, 0.25]]}}, "measured": ["Measured at an unlisted temperature: a = 5.592 Å (Hund and Dürrwächter, Zeitschrift für anorganische und allgemeine Chemie 265, 67, 1951; COD 1541590). The relaxed volume is 0.3% smaller."], "notes_on_the_results": {"notes": ["Relaxed ThO₂: space group Fm-3m, 3 atoms in the primitive cell, 14.54 Å³ per atom, 10.05 g/cm³", "Neighbours: Th has 8 O at 2.42 Å [ThO₈ cube]. O has 4 Th at 2.42 Å. The shortest Th–Th distance is 3.95 Å.", "Formation energy: −4.249 eV per atom, from fcc Th (space group Fm-3m) and O₂ molecules.", "Cohesive energy: 8.27 eV per atom, from free atoms. The elements' own are Th 6.35, O 2.85. Th's measured enthalpy of sublimation is 6.2 eV (the OECD NEA's Chemical Thermodynamics). The method's error in an element's own can carry over to a compound's. The calculated values leave out spin–orbit coupling, which hardly changes the cohesive energy of this crystal, though the value then rounds to 8.26. That estimate combines the change in its formation energy with those in the elements' own cohesive energies.", "Magnetism: no moments survive from a start with parallel spins.", "Band gap (r²SCAN+rVV10): 4.88 eV, indirect, from a point near k = (0.52, 0.52, 0) to a point near k = (0.66, 0.66, 0). At their nearest, the two edges' k-points lie 0.22 Å⁻¹ apart. The least direct gap is 4.96 eV, at a point near k = (0.6, 0.6, 0). Here k is in the reciprocal axes of the conventional cell.", "Band gap in r²SCAN+rVV10, with spin–orbit coupling: 4.87 eV, against 4.88 eV without it. With it the least direct gap is 4.94 eV.", "In r²SCAN+rVV10 the coupling raises the formation energy by 0.002 eV per atom, to −4.247."]}, "run_times": {"this_calculation": ["r²SCAN+rVV10 single point, 3 runs (3 atoms): from 3 s (1,024 k-points) to 4 s (5×5×5 k-mesh) on 4 vCPUs, summing to 11 s.", "r²SCAN+rVV10 relaxation (3 atoms, 6×6×6 k-mesh, 5 steps): 4 s on 4 vCPUs (AMD EPYC).", "r²SCAN+rVV10 single point with band energies, 3 runs (3 atoms, 6×6×6 k-mesh): from 4 s (bands at 33 k-points) to 5 s (bands at 70 k-points) on 4 vCPUs (Intel Xeon), summing to 13 s.", "r²SCAN+rVV10+SOC single point with band energies (3 atoms, 5×5×5 k-mesh, bands at 12 k-points): 5 s on 4 vCPUs (Intel Xeon).", "Together these used 2.2 vCPU-minutes."]}}